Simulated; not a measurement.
{"material": "amorphous SiO₂/largely crystalline HfO₂ with an oxide layer of 75% V and 25% Sr", "family": "dipole layers between amorphous silica and largely crystalline hafnia", "design": {"dopant": "V", "codopant": "Sr", "share": 25}, "added_cations_1e14_per_cm2": {"Sr": 1.81, "V": 5.44}, "method": "Learned potentials made this structure. NEP89 quenched the two films, and PET-MAD relaxed them, and then, with every mass set to 25 u, melted the middle of the stack at 5000 K, held it at 3200 K for 4.5 ps, cooled it to 1400 K in 9 ps and then to 100 K, and relaxed it. r²SCAN at 500 eV (PAW, Γ point, dipole correction) then relaxed it for up to 12 steps, towards 0.12 eV/Å. Atoms tagged 0 stayed where the potentials put them, and those tagged 2 moved as one body. The undoped stacks' and crystalline oxides' values were calculated beforehand in the DFT code, with the same PAW files. A threshold shift is the vacuum step of a blank, which is the same stack with a layer of HfO₂, less this stack's.", "check_against_measurements": "This method missed its check: for six elements, differences between mean shifts were 0.32 V off, where 0.25 was allowed and predicting no change gives 0.44. That supports a large change's direction, and not its size. The other quantities are unchecked. Measured with Sr alone, in other stacks: the most negative of five caps of unknown dose (Kirsch et al., Applied Physics Letters, 2008), whose shifts were 0.25 to 0.6 V in size (Sivasubramani et al., VLSI Symposium 2007). No measured shift was compared for V.", "limits": "There is no silicon channel, gate metal or fixed charge, and the layer was put at the interface by hand. The potentials have no explicit long-range electrostatics. PET-MAD's energies favour large dipoles more than r²SCAN's do, so it probably exaggerates differences between layers. The slab's free faces can set its gap. The melt's height is fixed by an assumed volume for each oxide, which the added thickness mostly repeats.", "note": "This is one small glass. Its step scatters from glass to glass by 0.6 to 1.2 V, depending on the layer, so only the mean of many is a prediction. A state's shares are as the DFT code divides it among the atoms, and another division would give other shares.", "zero_of_the_shifts": "The blank only adds HfO₂ to HfO₂, which should shift nothing, yet its vacuum step lies 0.26 ± 0.05 V from that of the stack with no layer, for an unknown cause. So the zero of these shifts is unsure by about that much, and those from the blank were mostly more negative than the measured ones.", "threshold_shift_of_all_cells_V": {"mean": -0.378, "standard_error": 0.071, "cells": 126, "mean_from_the_stack_with_no_layer": -0.111}, "r2SCAN": {"vacuum_step_hafnia_less_silica_eV": -1.788, "slab_gap_eV": 1.751, "highest_filled_state_shares": {"O": 0.94, "Si": 0.04, "Hf": 0.0, "Sr": 0.02, "V": 0.0}, "lowest_empty_state_shares": {"O": 0.29, "Si": 0.0, "Hf": 0.02, "Sr": 0.0, "V": 0.69}, "threshold_shift_V": 0.685, "largest_force_left_eV_per_angstrom": 0.117, "dopants": {"Sr": {"effective_coordination_number": 4.89, "oxygen_bond_angstrom": 2.469, "share_of_its_oxygens_on_Si": 0.36, "share_of_its_oxygens_on_Hf": 0.45}, "V": {"effective_coordination_number": 3.88, "oxygen_bond_angstrom": 1.719, "share_of_its_oxygens_on_Si": 0.18, "share_of_its_oxygens_on_Hf": 0.55}}, "Si_O_Si_bridges": 45, "oxygens_on_one_Si": 6, "O_O_bonds": 0}, "structure_from_the_learned_potentials": {"cell_angstrom": [10.5, 10.5, 30.0], "elements": "O Si O Si O O Si Si O Si O Si O O O O Si O O O O Si Si O O O Si O O O O O Si O O O O Si O O O O Si O O Si Si Si O O O Si O O Si O O O O O O Si Si O O O O O Si Si Si Si O O O O O Hf O Hf O Hf O O O O Hf O O O Hf O O O Hf Hf O O O O O Hf O O O Hf O O O O O Hf Hf Hf Hf Hf Hf O O Hf O O O O Hf Hf O Hf O O Hf O Hf O O O O Hf Hf Hf O O O O Sr O V Sr O O O V O V O O O V O O O O O O O V V O O", "tags": "1100011110000011101010000110011010101000100101000000110010011111111111001212111211112212122112111112212212221221121221222122121222221111221212111111111111111111111111111", "positions_angstrom": [[9.389, 10.26, 17.242], [5.917, 2.602, 10.97], [5.775, 4.204, 5.66], [0.482, 7.724, 6.303], [7.397, 4.171, 7.67], [2.611, 3.503, 9.982], [5.671, 10.37, 10.74], [4.001, 6.236, 14.7], [4.957, 3.869, 11.113], [7.151, 4.893, 6.223], [1.87, 5.605, 8.538], [2.647, 4.184, 8.549], [4.549, 8.046, 6.561], [10.038, 4.964, 7.534], [6.965, 2.689, 9.755], [7.408, 5.298, 10.302], [6.368, 6.507, 9.956], [0.224, 9.252, 5.759], [7.392, 7.794, 9.997], [6.677, 8.81, 7.674], [4.979, 1.317, 10.629], [1.114, 0.074, 6.211], [10.056, 5.0, 5.903], [2.691, 8.866, 8.464], [0.391, 0.531, 7.579], [0.702, 1.772, 11.892], [3.359, 3.714, 11.378], [0.072, 7.45, 7.878], [1.223, 1.496, 5.43], [10.055, 5.78, 9.994], [2.266, 0.079, 13.308], [8.544, 4.627, 5.399], [3.017, 9.148, 10.067], [0.797, 4.043, 5.423], [3.068, 2.389, 12.243], [3.434, 2.932, 5.714], [6.927, 10.369, 9.742], [5.918, 7.465, 7.192], [4.088, 4.281, 7.813], [10.306, 6.548, 5.421], [3.593, 7.404, 15.802], [8.363, 1.619, 7.764], [0.286, 5.98, 8.559], [9.284, 3.445, 11.069], [2.669, 10.062, 6.264], [7.284, 0.912, 12.85], [9.507, 0.617, 8.387], [7.537, 9.067, 9.019], [5.611, 6.534, 8.484], [2.092, 7.518, 6.251], [8.942, 9.605, 8.492], [4.738, 3.371, 6.617], [6.623, 2.339, 12.408], [9.805, 1.18, 9.847], [7.131, 2.637, 8.154], [1.788, 3.089, 7.676], [8.065, 6.123, 15.12], [5.706, 2.26, 7.387], [6.842, 6.506, 6.255], [3.853, 7.08, 13.306], [4.639, 9.256, 10.247], [9.745, 1.89, 11.272], [3.699, 6.679, 11.719], [5.176, 6.595, 11.055], [2.961, 5.226, 11.842], [2.741, 7.776, 10.969], [6.34, 10.224, 12.219], [2.355, 0.005, 10.68], [2.125, 0.999, 12.053], [8.914, 5.015, 10.889], [1.808, 2.898, 6.039], [3.081, 8.616, 6.899], [9.187, 0.285, 20.829], [2.034, 9.07, 24.597], [8.662, 4.958, 17.722], [5.535, 9.068, 24.593], [5.428, 8.156, 20.552], [0.395, 7.208, 20.448], [0.302, 8.811, 19.125], [3.786, 2.67, 24.159], [1.966, 2.934, 20.718], [3.687, 1.769, 20.471], [3.857, 0.402, 19.008], [1.008, 6.813, 16.299], [3.788, 4.14, 22.768], [7.287, 4.138, 22.777], [5.37, 4.286, 19.181], [2.043, 6.627, 24.542], [2.316, 8.144, 20.379], [0.284, 4.143, 22.781], [7.284, 2.666, 24.164], [0.844, 0.917, 18.754], [5.553, 0.33, 20.968], [9.034, 6.626, 24.549], [3.851, 6.853, 20.508], [0.252, 1.828, 20.537], [4.073, 8.528, 18.218], [5.318, 5.473, 15.123], [2.085, 5.629, 20.991], [2.038, 3.818, 24.589], [7.289, 1.413, 22.578], [5.65, 9.794, 19.241], [3.793, 6.668, 22.583], [0.277, 1.417, 22.583], [0.423, 5.875, 19.08], [5.538, 5.257, 23.065], [0.282, 9.388, 22.784], [7.288, 6.666, 22.587], [6.511, 6.016, 18.67], [3.783, 9.388, 22.777], [9.033, 3.817, 24.597], [6.843, 5.568, 16.691], [1.91, 4.443, 19.258], [3.786, 7.919, 24.17], [2.167, 9.699, 19.062], [0.284, 7.921, 24.177], [9.035, 5.258, 23.073], [2.015, 0.311, 20.896], [5.536, 1.374, 24.529], [7.285, 7.918, 24.173], [3.784, 1.413, 22.578], [5.538, 5.543, 20.947], [7.287, 9.385, 22.779], [5.536, 6.624, 24.543], [8.912, 9.597, 19.184], [0.283, 2.67, 24.167], [5.447, 2.821, 20.635], [5.536, 0.002, 23.06], [0.287, 6.669, 22.592], [9.033, 9.069, 24.601], [2.033, 0.005, 23.066], [5.532, 3.816, 24.59], [7.173, 6.989, 20.345], [3.687, 5.621, 18.951], [7.263, 8.51, 18.884], [8.751, 5.449, 20.628], [2.033, 1.378, 24.534], [9.033, 0.006, 23.067], [7.294, 1.866, 20.554], [2.038, 5.259, 23.067], [6.088, 7.544, 16.585], [9.031, 1.375, 24.54], [7.406, 3.481, 19.254], [3.624, 3.125, 18.829], [1.75, 8.797, 14.582], [7.217, 0.591, 14.446], [9.356, 6.082, 14.021], [3.717, 3.248, 16.253], [1.761, 9.819, 16.938], [10.159, 7.494, 13.934], [10.407, 4.831, 14.74], [4.759, 8.479, 16.594], [5.69, 10.179, 17.032], [5.718, 0.239, 15.351], [2.732, 5.186, 14.823], [4.777, 9.391, 14.892], [8.976, 7.982, 20.61], [1.223, 5.307, 15.82], [5.795, 3.98, 17.211], [9.05, 2.833, 20.908], [0.014, 3.376, 19.062], [7.295, 0.555, 19.052], [1.657, 4.303, 17.132], [4.764, 1.509, 15.112], [8.899, 5.622, 12.395], [9.004, 4.308, 19.268], [0.44, 0.486, 17.061], [8.779, 1.017, 12.269], [0.598, 1.65, 15.965]]}, "structure_after_r2SCAN": {"cell_angstrom": [10.5, 10.5, 30.0], "elements": "O Si O Si O O Si Si O Si O Si O O O O Si O O O O Si Si O O O Si O O O O O Si O O O O Si O O O O Si O O Si Si Si O O O Si O O Si O O O O O O Si Si O O O O O Si Si Si Si O O O O O Hf O Hf O Hf O O O O Hf O O O Hf O O O Hf Hf O O O O O Hf O O O Hf O O O O O Hf Hf Hf Hf Hf Hf O O Hf O O O O Hf Hf O Hf O O Hf O Hf O O O O Hf Hf Hf O O O O Sr O V Sr O O O V O V O O O V O O O O O O O V V O O", "tags": "1100011110000011101010000110011010101000100101000000110010011111111111001212111211112212122112111112212212221221121221222122121222221111221212111111111111111111111111111", "positions_angstrom": [[9.403, 11.007, 17.286], [5.933, 2.651, 10.955], [5.775, 4.204, 5.66], [0.482, 7.724, 6.303], [7.397, 4.171, 7.67], [2.622, 3.595, 10.019], [5.696, 10.405, 10.771], [3.983, 6.864, 14.748], [4.986, 3.926, 11.068], [7.151, 4.893, 6.223], [1.87, 5.605, 8.538], [2.647, 4.184, 8.549], [4.549, 8.046, 6.561], [10.038, 4.964, 7.534], [6.988, 2.7, 9.75], [7.415, 5.313, 10.33], [6.375, 6.515, 9.954], [0.224, 9.252, 5.759], [7.411, 7.79, 9.986], [6.677, 8.81, 7.674], [5.006, 1.352, 10.651], [1.114, 0.074, 6.211], [10.056, 5.0, 5.903], [2.691, 8.866, 8.464], [0.391, 0.531, 7.579], [0.762, 1.877, 11.819], [3.398, 3.809, 11.403], [0.072, 7.45, 7.878], [1.223, 1.496, 5.43], [10.058, 5.812, 9.997], [2.267, 0.183, 13.274], [8.544, 4.627, 5.399], [3.029, 9.183, 10.057], [0.797, 4.043, 5.423], [3.12, 2.463, 12.24], [3.434, 2.932, 5.714], [6.932, 10.365, 9.752], [5.918, 7.465, 7.192], [4.088, 4.281, 7.813], [10.306, 6.548, 5.421], [3.554, 8.143, 15.713], [8.363, 1.619, 7.764], [0.286, 5.98, 8.559], [9.297, 3.498, 11.075], [2.669, 10.062, 6.264], [7.348, 1.014, 12.832], [9.507, 0.617, 8.387], [7.537, 9.067, 9.019], [5.611, 6.534, 8.484], [2.092, 7.518, 6.251], [8.942, 9.605, 8.492], [4.738, 3.371, 6.617], [6.67, 2.425, 12.381], [9.808, 1.202, 9.839], [7.131, 2.637, 8.154], [1.788, 3.089, 7.676], [8.045, 6.547, 15.071], [5.706, 2.26, 7.387], [6.842, 6.506, 6.255], [3.951, 7.402, 13.226], [4.647, 9.299, 10.299], [9.785, 1.951, 11.243], [3.732, 6.789, 11.728], [5.198, 6.642, 11.052], [3.052, 5.311, 11.948], [2.738, 7.794, 10.907], [6.406, 10.307, 12.243], [2.383, 0.061, 10.652], [2.17, 1.084, 12.001], [8.927, 5.066, 10.909], [1.808, 2.898, 6.039], [3.081, 8.616, 6.899], [9.233, 1.143, 20.91], [2.097, 9.948, 24.674], [8.744, 5.758, 17.809], [5.597, 9.946, 24.67], [5.457, 9.002, 20.561], [0.466, 8.041, 20.502], [0.357, 9.65, 19.206], [3.848, 3.549, 24.236], [2.04, 3.782, 20.795], [3.765, 2.599, 20.54], [3.914, 1.235, 19.049], [0.917, 7.361, 16.339], [3.85, 5.018, 22.845], [7.349, 5.017, 22.854], [5.449, 5.124, 19.299], [2.106, 7.505, 24.619], [2.387, 9.003, 20.426], [0.347, 5.021, 22.858], [7.346, 3.544, 24.241], [0.84, 1.766, 18.803], [5.605, 1.174, 21.021], [9.096, 7.504, 24.626], [3.897, 7.695, 20.594], [0.32, 2.681, 20.614], [4.028, 9.352, 18.19], [5.266, 6.123, 15.311], [2.138, 6.491, 21.071], [2.101, 4.697, 24.666], [7.351, 2.292, 22.655], [5.705, 10.624, 19.27], [3.855, 7.546, 22.66], [0.34, 2.295, 22.66], [0.571, 6.755, 19.104], [5.6, 6.136, 23.142], [0.345, 10.267, 22.86], [7.35, 7.545, 22.664], [6.604, 6.836, 18.736], [3.846, 10.266, 22.854], [9.095, 4.696, 24.674], [6.876, 6.314, 16.758], [1.992, 5.285, 19.338], [3.848, 8.798, 24.247], [2.208, 10.543, 19.111], [0.347, 8.8, 24.254], [9.097, 6.137, 23.15], [2.072, 1.171, 20.948], [5.598, 2.253, 24.606], [7.347, 8.797, 24.25], [3.846, 2.292, 22.654], [5.611, 6.416, 21.026], [7.349, 10.264, 22.856], [5.599, 7.502, 24.62], [8.963, 10.429, 19.272], [0.346, 3.549, 24.244], [5.517, 3.67, 20.752], [5.598, 0.88, 23.137], [0.349, 7.547, 22.668], [9.095, 9.948, 24.678], [2.096, 0.884, 23.143], [5.595, 4.694, 24.667], [7.228, 7.843, 20.401], [3.766, 6.451, 19.04], [7.326, 9.339, 18.945], [8.86, 6.316, 20.675], [2.095, 2.257, 24.611], [9.096, 0.884, 23.144], [7.361, 2.69, 20.633], [2.1, 6.137, 23.144], [6.025, 8.274, 16.591], [9.093, 2.254, 24.617], [7.468, 4.298, 19.355], [3.722, 3.951, 18.925], [1.343, 9.348, 14.812], [7.324, 0.814, 14.45], [9.342, 6.374, 13.987], [3.886, 3.977, 16.371], [1.751, 10.631, 16.996], [10.103, 7.796, 13.792], [10.432, 5.25, 14.837], [4.7, 9.224, 16.58], [5.829, 10.887, 17.098], [5.851, 0.926, 15.439], [2.715, 5.814, 14.922], [4.692, 10.244, 15.002], [9.034, 8.831, 20.682], [1.213, 5.852, 15.898], [5.908, 4.734, 17.357], [9.114, 3.688, 20.995], [0.081, 4.237, 19.167], [7.346, 1.384, 19.118], [1.739, 4.945, 17.242], [5.191, 2.382, 15.21], [8.938, 5.701, 12.414], [9.055, 5.127, 19.36], [0.425, 1.288, 17.122], [8.85, 1.079, 12.271], [0.519, 2.387, 15.96]]}, "run_times": ["melt and quench of 2 cells with the learned potential PET-MAD, 64 runs (169 atoms): 2,301 to 7,429 s each on 4 vCPUs (AMD EPYC, Intel Xeon).", "r²SCAN relaxation, 128 runs (169 atoms): 111 to 795 s each on 16 vCPUs (AMD EPYC, Intel Xeon).", "HSE06 single point, 4 runs (169 atoms): 723 to 1,147 s each on 16 vCPUs (AMD EPYC, Intel Xeon)."]}